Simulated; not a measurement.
{"film": "amorphous In–Ga–Zn oxide (In:Ga:Zn = 3:1:2)", "defect": "one added H", "method": "Plane-wave PAW DFT in VASP 6.6.1, with the potentials In_d, Ga_d_GW, Zn, O and H, at 450 eV, in a periodic amorphous cell of about 72 metal atoms, made self-consistent at the one k-point (¼, ¼, ¼). Each run begins with a rough one in PBEsol, which in a charged cell gives a BRMIX warning, as it starts from neutral atoms. Every run is a single point at a structure that r²SCAN relaxed in our DFT code, in a cell that a learned potential had quenched. A defect's structure is a minimum from a search about one site. It needn't be the lowest there, nor its charge the stable one. The cell has one defect for about 100 O, and a uniform background cancels any charge. Its O are matched to the perfect film's by the least movement, which also names any vacant site, and a distance from the defect is from the nearest of that site and its H. The O K edge is the absorption of X-rays by one O's 1s electron, in the dipole approximation, as the mean of three polarisations. The cell is made self-consistent, without spin, with a whole 1s electron or half of one taken from that O and from the cell, in the meta-GGA r²SCAN or LAK. With that density held, the empty levels are found at four special k-points. A line's energy is its level, plus the cost in total energy of the whole hole in the same functional, plus one constant for each method, which puts crystalline ZnO's highest peak at 537.6 eV, the median of seven published spectra, which span 1.1 eV. Lines are Gaussians, 1 eV wide at half height, and there are no vibrations or excitations of a second electron. Everything is for 528 to 548 eV. The edge is where the cross-section first reaches 0.25 Mb, the mean energy is weighted by it, and a peak is a maximum that stands out by 3% of the highest. An initial-state shift is the depth of r²SCAN's 1s level with no hole, less the mean in the perfect cell. For that, the levels of the half of the atoms that lie furthest from the defect are aligned with the perfect cell's. The O is the hydroxyl's, or at a vacancy the one within 4 Å whose level the vacancy changes most, up or down. It's compared with the O at the same site of the perfect film. A film's spectrum would be the mean over all its O. The initial-state shifts aren't corrected for the charged defect's periodic images or background. In, Ga and Zn count as bonded to O within 2.65, 2.35 and 2.5 Å, and to H within 2.45, 2.2 and 2.25, and H to O within 1.3.", "film's_making": "The film is modelled by 7 cubic, periodic and stoichiometric cells of 168 atoms, with no surface and no hydrogen of their own. A learned potential cooled each from a melt, at 10 K/ps from 1,900 to 700 K, at no pressure. 1 more of this film's cells was dropped for beginning to crystallise. r²SCAN relaxed the cells to zero pressure, though a cube keeps a shear stress of about 1 GPa, and aged them: it put a vacancy (neutral, and +2) or a proton at each O, or a hydride beside each metal atom, relaxed, undid that and relaxed again, and kept any form that was over 0.04 eV lower with no O–O or metal–metal bond. A wider search can still find lower ones. A sputtered or ALD film isn't made so, and its structure may differ.", "known_errors": "At three sites in r²SCAN with a whole hole, a 3×3×3 mesh in place of the four k-points changed the cross-section by 1% on average, and moved the edge and peaks by at most 0.1 eV, though a faint peak can come or go. No larger cell was tried, and no second code has repeated a spectrum.", "lab_check": "Six measured peaks of crystalline β-Ga₂O₃, In₂O₃ and Mg(OH)₂ were compared with our nearest ones. On the scale that we had fixed beforehand, from the highest peaks of ZnO and MgO, r²SCAN's with a whole hole were 1.0 eV off on average, or 30% of the peaks' spacing, which misses our bar of 15%. That matched different peaks of MgO, so after seeing the spectra we set the scale here on ZnO alone. On it the miss is 0.5 eV (15%) with a whole hole in either functional, which is no fresh test. Half a hole does as well on the oxides, but gives no separate first peak in the hydroxide. The heights weren't checked, and we found no measured spectrum of a film like these or of a defect.", "series": "O K edges: added H atoms in amorphous In–Ga–Zn oxide (In:Ga:Zn = 3:1:2)", "cell": {"name": "cell 7, site 76, from a later search", "atoms_with_no_defect": "In36 Ga12 Zn24 O96", "side_Å": 12.89, "film's_density_g/cm³": 6.19}, "charge": "+1", "hydrogen_is": "a hydroxyl", "atoms_within_4_Å_of_the_defect_or_described_below,_by_their_numbers_in_this_cell,_xyz_in_Å": "H 168: 0.00 0.00 0.00; O 139: -0.31 0.47 -0.79; O 117: -0.08 0.21 2.10; Zn 64: -2.16 0.09 -1.15; Zn 67: 0.01 2.48 -0.10; O 122: 2.45 -0.11 0.53; Zn 68: 0.95 0.82 -2.35; O 129: -1.30 -2.40 0.51; Zn 65: 1.76 0.91 2.02; Ga 46: 2.31 -1.95 0.63; O 83: -1.56 2.56 0.96; Ga 39: -1.16 1.61 2.48; In 31: -0.73 -1.79 2.55; O 144: 1.50 -2.71 -0.84; O 156: 1.17 2.73 -1.58; O 111: 1.34 2.80 1.39; Ga 45: -0.22 -3.36 -0.64; O 102: 1.21 -2.48 2.05; O 93: -2.11 -0.69 -2.98; O 152: 1.02 -0.78 -3.55; Ga 36: -3.09 -2.04 0.76; O 76: -3.69 -1.10 -0.68; O 150: -2.89 -1.22 2.37; O 91: -3.48 1.53 -1.05", "O": "atom 139", "is": "a hydroxyl's O", "neighbours_(and_how_many_O_each_metal_has)": "Zn at 1.92 Å (4 O), Zn at 2.03 Å (5 O), Zn at 2.15 Å (4 O); H at 0.973 Å", "from_the_defect_Å": 0.97, "in_the_perfect_film": "Zn at 1.89 Å (4 O), Zn at 1.97 Å (4 O), In at 2.35 Å (6 O), In at 2.40 Å (6 O)", "moved_from_there_Å": 1.94, "initial-state_shift_in_r²SCAN_eV": 0.96, "of_which_the_change_from_the_perfect_film_eV": 1.23, "absorption_in_the_perfect_film": {"cross-section_in_Mb_at_every_0.5_eV_from_528_eV": {"r²SCAN, whole hole": "0.00 0.00 0.00 0.00 0.02 0.06 0.16 0.35 0.57 0.76 0.84 0.85 0.78 0.59 0.49 0.53 0.64 0.74 0.86 0.90 0.86 0.79 0.67 0.58 0.58 0.54 0.43 0.34 0.32 0.33 0.32 0.33 0.34 0.34 0.35 0.34 0.32 0.34 0.37 0.37 0.37", "r²SCAN, half a hole": "0.00 0.00 0.00 0.01 0.04 0.09 0.20 0.37 0.60 0.78 0.87 0.93 0.85 0.67 0.57 0.62 0.74 0.84 0.91 0.98 1.01 0.95 0.83 0.80 0.82 0.73 0.53 0.42 0.41 0.40 0.41 0.44 0.42 0.41 0.39 0.36 0.36 0.39 0.40 0.40 0.41", "LAK, whole hole": "0.00 0.00 0.00 0.01 0.03 0.10 0.23 0.41 0.59 0.74 0.80 0.82 0.73 0.55 0.48 0.53 0.61 0.70 0.83 0.86 0.81 0.75 0.65 0.57 0.56 0.52 0.42 0.33 0.31 0.33 0.32 0.33 0.33 0.33 0.34 0.33 0.32 0.33 0.36 0.35 0.35"}, "peaks_in_eV_(and_Mb)": {"r²SCAN, whole hole": "533.5 (0.85), 537.4 (0.90)", "r²SCAN, half a hole": "533.5 (0.93), 538.0 (1.01), 543.5 (0.44)", "LAK, whole hole": "533.4 (0.82), 537.3 (0.87)"}, "edge_eV": {"r²SCAN, whole hole": 531.25, "r²SCAN, half a hole": 531.16, "LAK, whole hole": 531.07}, "mean_energy_eV": {"r²SCAN, whole hole": 538.29, "r²SCAN, half a hole": 538.41, "LAK, whole hole": 538.22}}, "absorption_with_the_defect": {"cross-section_in_Mb_at_every_0.5_eV_from_528_eV": {"r²SCAN, whole hole": "0.00 0.00 0.00 0.00 0.00 0.00 0.00 0.00 0.00 0.02 0.05 0.10 0.18 0.34 0.58 0.89 1.27 1.61 1.78 1.61 1.32 0.98 0.61 0.48 0.53 0.61 0.64 0.63 0.60 0.59 0.54 0.46 0.42 0.38 0.34 0.33 0.34 0.34 0.30 0.27 0.25", "r²SCAN, half a hole": "0.00 0.00 0.00 0.00 0.00 0.00 0.00 0.00 0.01 0.03 0.06 0.09 0.14 0.24 0.36 0.52 0.78 1.07 1.22 1.37 1.64 1.48 0.98 0.75 0.75 0.84 0.90 0.91 0.91 0.90 0.77 0.64 0.55 0.48 0.43 0.41 0.42 0.40 0.37 0.32 0.28", "LAK, whole hole": "0.00 0.00 0.00 0.00 0.00 0.00 0.00 0.00 0.00 0.02 0.05 0.11 0.20 0.37 0.62 0.94 1.33 1.64 1.73 1.54 1.24 0.95 0.61 0.46 0.50 0.57 0.60 0.59 0.57 0.56 0.53 0.46 0.42 0.39 0.35 0.33 0.33 0.33 0.29 0.26 0.24"}, "peaks_in_eV_(and_Mb)": {"r²SCAN, whole hole": "537.0 (1.78), 541.0 (0.64)", "r²SCAN, half a hole": "538.1 (1.66), 542.2 (0.92)", "LAK, whole hole": "536.9 (1.73), 541.0 (0.60)"}, "edge_eV": {"r²SCAN, whole hole": 534.25, "r²SCAN, half a hole": 534.56, "LAK, whole hole": 534.17}, "mean_energy_eV": {"r²SCAN, whole hole": 539.38, "r²SCAN, half a hole": 540.14, "LAK, whole hole": 539.31}}, "change_from_the_perfect_film_eV": {"edge": {"r²SCAN, whole hole": 3.0, "r²SCAN, half a hole": 3.4, "LAK, whole hole": 3.1}, "mean energy": {"r²SCAN, whole hole": 1.09, "r²SCAN, half a hole": 1.73, "LAK, whole hole": 1.09}}, "run_times": ["r²SCAN ground state, with core levels and field gradients, in VASP, 2 runs (168 to 169 atoms): 721 to 734 s each on 16 vCPUs (AMD EPYC).", "r²SCAN single point with a core hole, and its absorption at that density, in VASP, 2 runs (168 to 169 atoms): 1,722 to 1,819 s each on 16 vCPUs (AMD EPYC).", "r²SCAN single point with half a core hole, and its absorption at that density, in VASP, 2 runs (168 to 169 atoms): 2,081 to 2,966 s each on 16 vCPUs (AMD EPYC).", "LAK single point with a core hole, and its absorption at that density, in VASP, 2 runs (168 to 169 atoms): 2,253 to 3,035 s each on 16 vCPUs (AMD EPYC, Intel Xeon).", "LAK ground state, with core levels and field gradients, in VASP, 2 runs (168 to 169 atoms): 786 to 961 s each on 16 vCPUs (AMD EPYC)."]}